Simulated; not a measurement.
{"formula": "Sc2Pt3In2", "space_group": "C2/m", "property": "optical response and colour of a metal", "method": {"name": "r²SCAN", "program": "dft", "known_error": "In our tests on 21 metals, its reflectance near 633 nm missed the measured one by 4 percentage points in the median, but by 19 to 28 in copper, TiN and AuAl₂, and in an earlier test by 38 in VN."}, "notes": ["The spectrum is that of independent particles, without local fields or spin–orbit coupling. The free electrons' damping isn't calculated, but taken as 0.1 eV. The transitions between bands are smeared by 0.1 eV, and their lifetimes, which would smooth peaks and dips, are left out.", "A reflectance is a flat surface's at normal incidence, and the colour is that of its mirror reflection in daylight. They and ε are means over polarisations. The film is free-standing and has that mean ε, and the sunlight is AM1.5G. The sphere is far smaller than the wavelength, and a value for a range is a mean over photon energy.", "The lowest plasmon is taken as the first energy at which ε₁ rises through zero with an ε₂ under 2, or under 5 if that zero is sharp. The strongest peak of energy loss can lie far higher. Over 8 eV ε₁ often grazes zero, so the plasmon can be many eV wide, and another zero could have counted. Its energy hasn't been tested against measurement."], "values": {"unscreened_plasma_energy_of_free_electrons_eV": 3.52, "least_unscreened_plasma_energy_over_polarisations_eV": 2.24, "polarisation_of_plasmon_and_onset": "in the direction in which the crystal conducts best", "lowest_plasmon_eV": 12.2, "interband_onset_eV": null, "reflectance_percent": {"450 nm": 49, "550 nm": 51, "633 nm": 53, "650 nm": 53}, "permittivity_at_633_nm": {"ε1": 4.5, "ε2": 20}, "interband_ε2": {"0.5 eV": 64, "0.75 eV": 38, "1 eV": 34, "1.25 eV": 24, "1.5 eV": 15, "2 eV": 20, "3 eV": 12, "5 eV": 11}, "colour_CIELAB": {"L*": 77, "a*": 2, "b*": 2, "C*": 3}, "sunlight_absorbed_by_an_opaque_piece_percent": 44, "daylight_through_a_10_nm_film_percent": 24, "width_of_hyperbolic_range_eV": 0.16, "absorption_of_a_small_sphere_in_water_um2_per_um3": {"400 to 700 nm": 16, "700 to 1350 nm": 4.9}, "mean_interband_ε2_from_800_to_2500_nm": 32}, "structure": {"cell": {"a": 7.854, "b": 4.592, "c": 8.011, "beta": 107.18}, "sites": [["Sc", "4i", 0.1295, 0, 0.375], ["Pt", "2a", 0, 0, 0], ["Pt", "4i", 0.2318, 0, 0.7279], ["In", "4i", 0.3845, 0, 0.1381]], "relaxed_in": "r²SCAN", "starting_structure": "a calculated one from the Alexandria database"}, "ground_state": {"method": "r²SCAN", "program": "dft", "energy_above_hull_meV_per_atom": 95, "magnetic_order": "none"}, "notes_on_the_results": {"notes": ["The free electrons' plasma energy is 3.52 eV (4.2 along b, 3.8 along a and 2.2 perpendicular to the ab plane). The plasmon is given for light polarised in the direction in which the crystal conducts best. That polarisation's ε₁ first rises through zero at 2.33 eV, but with an ε₂ of 11 that is too damped to count as a plasmon. The lowest zero that is sharp, or has little loss, is the plasmon at 12.20 eV.", "Up to 8 eV, the mean ε₂ of the transitions between bands has a local peak of 20 at 2.0 eV. For light polarised in the direction in which the crystal conducts best, the ε₂ of the transitions between bands is already over 1 at 0.3 eV, the lowest energy that is looked at, so no onset is given. A clear window, in which it stays under 1 just above the plasmon, is looked for only where the plasmon lies under 5 eV.", "At 633 nm, by axis, ε is −3.4 + 14i along b, −0.38 + 14i at 3° from a and 17 + 32i nearly perpendicular to the ab plane. Depending on the polarisation, the reflectance runs from 48 to 57%, a contrast of 9 points.", "The absorption of a small sphere of it in water has no strong, clear peak between 0.5 and 5 eV, but rises to 50 μm² per μm³ by 5 eV. The sphere's plasmon needs ε₁ near −3.5 and a small ε₂.", "From 1.27 eV to 1.43 eV the crystal is hyperbolic: ε₁ is negative for one polarisation and positive for another, and in both larger in size than ε₂. The loss matters least at 1.36 eV, where ε is −20 + 18i along b and 19 + 10i nearly perpendicular to the ab plane. Its lower end is set by the negative ε₁, and just beyond it ε is −26 + 26i along b. Its upper end is set by the negative ε₁, and just beyond it ε is −15 + 15i along b."]}, "run_times": {"this_property": ["r²SCAN single point with independent-particle optics (7 atoms, 480 k-points, 240-point k-mesh for the optics, 118 bands, k·p interpolation between the k-points): 89 s on 4 vCPUs (AMD EPYC)."]}}